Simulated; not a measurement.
{"formula": "C9H3Cl3N4O5", "space_group": "P2_1", "property": "band gap", "method": {"name": "HSE06, without phonons or spin–orbit coupling, but for the values that name the coupling", "program": "dft", "known_error": ""}, "notes": ["Coordinates of k are in the reciprocal axes of the conventional cell."], "structure": {"cell": {"a": 5.319, "b": 10.477, "c": 11.17, "beta": 100.88}, "sites": [["C", "2a", 0.0082, 0, 0.4334], ["C", "2a", 0.0072, 0.5596, 0.4576], ["C", "2a", 0.0509, 0.3378, 0.9066], ["C", "2a", 0.0723, 0.7419, 0.0229], ["C", "2a", 0.1705, 0.4587, 0.7821], ["C", "2a", 0.179, 0.5258, 0.6688], ["C", "2a", 0.2009, 0.6438, 0.4452], ["C", "2a", 0.3768, 0.6108, 0.6607], ["C", "2a", 0.3832, 0.6669, 0.5491], ["H", "2a", 0.1613, 0.9335, 0.4279], ["H", "2a", 0.2093, 0.6888, 0.3588], ["H", "2a", 0.4755, 0.1322, 0.2612], ["O", "2a", 0.1705, 0.0843, 0.7457], ["O", "2a", 0.2361, 0.2687, 0.3715], ["O", "2a", 0.2638, 0.3942, 0.965], ["O", "2a", 0.3598, 0.9567, 0.6386], ["O", "2a", 0.3984, 0.2964, 0.5628], ["N", "2a", 0.0179, 0.8727, 0.2059], ["N", "2a", 0.1886, 0.0314, 0.6503], ["N", "2a", 0.3444, 0.4746, 0.8811], ["N", "2a", 0.4016, 0.2511, 0.4618], ["Cl", "2a", 0.1745, 0.8203, 0.8989], ["Cl", "2a", 0.1643, 0.1258, 0.0352], ["Cl", "2a", 0.3337, 0.6701, 0.1196]], "relaxed_in": "r²SCAN+rVV10", "starting_structure": "a measured one from the Crystallography Open Database"}, "values": {"band_gap_eV": 3.69, "gap_type": "indirect", "valence_top_at": "zone-boundary point k = (0.5, 0, 0)", "conduction_bottom_at": "zone-boundary point k = (0, 0, 0.5)", "least_direct_gap_eV": 3.75, "least_direct_gap_at": "zone-boundary point k = (0.5, 0, 0)", "band_gap_with_spin_orbit_eV": 3.69}, "ground_state": {"method": "r²SCAN+rVV10", "program": "dft", "energy_above_hull_meV_per_atom": 530, "band_gap_eV": 2.81, "magnetic_order": "none"}, "notes_on_the_results": {"notes": ["Spin–orbit coupling doesn't change the gap in r²SCAN on this structure, and so is taken not to change HSE06's."]}, "run_times": {"this_property": ["HSE06 single point with band energies (48 atoms, 20 k-points, bands at 8 k-points): 97 s on 32 vCPUs (Intel Xeon).", "r²SCAN single point (48 atoms, 16 k-points): 29 s on 4 vCPUs (AMD EPYC).", "r²SCAN single point (48 atoms, 72 k-points): 19 s on 16 vCPUs (AMD EPYC).", "r²SCAN single point with band energies, 3 runs (48 atoms, 16 k-points): from 17 s (bands at 11 k-points) to 36 s (bands at 64 k-points) on 16 vCPUs, summing to 74 s.", "r²SCAN+SOC single point with band energies (48 atoms, 16 k-points, with a search for the band edges over many further k-points): 2.2 min on 16 vCPUs (AMD EPYC).", "Together these used 1.9 vCPU-hours.", "Of these, the runs added for a study of the band edges with spin–orbit coupling (methods run: r²SCAN, r²SCAN+SOC) used 62 vCPU-minutes.", "A calculation may also rest on runs that weren't added for it."]}}